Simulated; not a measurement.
{"formula": "MgF2", "space_group": "P4_2/mnm", "property": "a structure, formation energy and energy above competing phases from up to four learned potentials", "method": {"name": "a look by learned potentials, starting from the crystal as relaxed in r²SCAN", "program": "UPET 0.3.1; MACE 0.3.16; ASE 3.30", "run_in": "the learned potential PET-MAD", "as_run": ["Learned potentials relaxed the crystal again, with its symmetry kept, so the structure and all values here come from their relaxations and not from DFT's. They give no moments and no gap. This is PET-MAD's structure."], "in_general": "Up to four learned potentials, and not DFT, relax the crystal, its elements and its likeliest competing phases: PET-MAD 1.6 and PET-OMATPES, which learned r²SCAN, and PET-OMat and MACE-MPA-0, which learned PBE. The first that suits it gives the values. None has dispersion or tells magnetic orders apart. For nine in ten dense, nonmagnetic crystals, volume was within 1% of r²SCAN's, and energy above competing phases within 25 meV per atom. ASE relaxes each structure, and our own scripts compare their energies. A gas is taken as a solid, with a fixed correction to r²SCAN's gas in the potentials that learned that functional."}, "notes": ["potential | learned from | space group | volume (Å³ per atom) | formation energy (eV per atom) | height above the lowest mixture (meV per atom) | height above the formula's lowest other listed structure (meV per atom)", "Fixed settings of the potentials' relaxations of a crystal and its competing phases, unless a run says otherwise: BFGS moves the atoms and the cell together, in steps of up to 0.15 Å, until the forces are under 0.003 eV/Å or ten energies in a row lie within 0.04 meV per atom. It stops after 300 steps, or fewer in a cell of over 20 atoms, and has then settled only if its energy moved by under 2 meV per atom in the last fifth of those steps."], "values": {"volume_in_a_learned_potential_at_its_own_relaxed_structure_in_Å³_per_atom": 10.8, "formation_energy_in_a_learned_potential_at_its_own_relaxed_structures_in_eV_per_atom": -3.849, "energy_above_competing_phases_in_a_learned_potential_at_its_own_relaxed_structures_in_meV_per_atom": -3817}, "structure": {"cell": {"a": 4.622, "c": 3.047}, "sites": [["Mg", "2a", 0, 0, 0], ["F", "4f", 0.3029, 0.3029, 0]], "relaxed_in": "r²SCAN", "starting_structure": "a measured one from the Crystallography Open Database"}, "notes_on_the_results": {"notes": ["Learned potentials relaxed the crystal again, with its symmetry kept, so the structure and all values here come from their relaxations and not from DFT's. They give no moments and no gap. This is PET-MAD's structure.", "Relaxed MgF₂: space group P4_2/mnm, 6 atoms in the primitive cell, 10.80 Å³ per atom, 3.19 g/cm³", "{\"group\": \"P4_2/mnm\", \"cell\": {\"a\": 4.616, \"c\": 3.04}, \"sites\": [[\"Mg\", \"2a\", 0, 0, 0], [\"F\", \"4f\", 0.3026, 0.3026, 0]]}", "Neighbours: Mg has 6 F (2 at 1.98 and 4 at 1.99 Å) [MgF₆ octahedron, angles 81 to 99°]. F has 3 Mg (1 at 1.98 and 2 at 1.99 Å). The shortest Mg–Mg distance is 3.04 Å.", "PET-MAD | r²SCAN | P4_2/mnm | 10.80 | −3.849 | −3817 | −6", "PET-OMATPES | r²SCAN | P4_2/mnm | 10.81 | −3.844 | −3812 | −7", "PET-OMat | PBE | P4_2/mnm | 11.36 | −3.523 | −3523 | −9", "MACE-MPA-0 | PBE | P4_2/mnm | 11.42 | −3.518 | −3518 | −13", "Each potential's energies are on its own scale. It relaxed the elements too, and the listed phase that was likeliest to compete: one other structure of this formula. In PET-MAD the energy above these competing phases is −3817 meV per atom, which is the height above the mixture.", "In PET-MAD and PET-OMATPES, the lowest mixture is 67% elemental F (based on a solid in space group Cmce, relaxed from C2/c) and 33% elemental Mg (space group P6_3/mmc), by atoms. In PET-OMat, it is 67% elemental F (based on a solid in space group C2/m, relaxed from C2/c) and 33% elemental Mg (space group P6_3/mmc), by atoms. In MACE-MPA-0, it is 67% elemental F (based on a solid in space group C2/c) and 33% elemental Mg (space group P6_3/mmc), by atoms. In each potential, the formula's lowest other listed structure is MgF₂ (structure by analogy, space group Pbcn).", "Relaxing the crystal took 5 steps in PET-MAD, 10 steps in PET-OMATPES (from PET-MAD's result), 7 steps in PET-OMat and 10 steps in MACE-MPA-0."]}, "run_times": {"this_calculation": ["The learned potentials MACE-MPA-0, PET-MAD, PET-OMat and PET-OMATPES, relaxation in each, 7 runs: from 21 s (6 atoms) to 33 s (12 atoms) on 4 vCPUs (AMD EPYC), summing to 3.2 min."]}}